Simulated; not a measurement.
{"formula": "AuRhS2", "space_group": "R-3m", "property": "effective masses", "method": {"name": "r²SCAN without spin–orbit coupling or phonons, as the bare bands' conductivity masses, averaged over each edge's carriers at 300 K", "program": "The DFT code and BoltzTraP2 26.3.1", "known_error": "We have no test on the edges of a gap that may lie between d levels, whose masses depend strongly on the functional."}, "notes": ["A carrier's mass is the harmonic mean over directions.", "The distance to the next band is the least at one k-point, among the states within 0.1 eV of the edge.", "Spin–orbit coupling on its heavy atoms can change the masses markedly.", "Coordinates of k are in the reciprocal axes of the conventional cell."], "values": {"electron_mass_mₑ": 0.37, "electron_masses_by_direction_mₑ": {"in the ab plane": 0.45, "along c": 0.27}, "electron_density_of_states_mass_mₑ": 1.3, "effective_density_of_conduction_states_at_300_K_per_cm3": 3.6e+19, "conduction_bottom_at": "near k = (0, 0.32, 0.87)", "distance_to_the_next_conduction_band_eV": 1.94, "hole_mass_mₑ": 0.89, "hole_masses_by_direction_mₑ": {"in the ab plane": 1.7, "along c": 0.47}, "hole_density_of_states_mass_mₑ": 5.0, "effective_density_of_valence_states_at_300_K_per_cm3": 2.8e+20, "valence_top_at": "near k = (0.17, 0, 1.12)", "distance_to_the_next_valence_band_eV": 0.0}, "structure": {"cell": {"a": 3.548, "c": 20.897}, "sites": [["Au", "3a", 0, 0, 0], ["Rh", "3b", 0, 0, 0.5], ["S", "6c", 0, 0, 0.1099]], "relaxed_in": "r²SCAN", "starting_structure": "a calculated one from the Open Quantum Materials Database"}, "ground_state": {"method": "r²SCAN", "program": "dft", "energy_above_hull_meV_per_atom": 0, "magnetic_order": "none"}, "notes_on_the_results": {"notes": ["The remaining notes are on the crystal's structure and ground state.", "At its size, the gap in r²SCAN is typically 20 to 40% too narrow, by our tests, and can be under half the real one."]}, "run_times": {"this_property": ["r²SCAN single point with band energies, 7 runs (4 atoms, 196 k-points): from 4 s (bands at 80 k-points) to 11 s (bands at 320 k-points) on 4 vCPUs (AMD EPYC), summing to 56 s.", "BoltzTraP2, band interpolation and Boltzmann transport (4 atoms, 3 bands, 664 irreducible k-points): 36 s on 4 vCPUs (AMD EPYC).", "Together these used 6.1 vCPU-minutes."]}}